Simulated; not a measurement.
{"formula": "Na4Ni5(PO4)2(P2O7)2", "space_group": "P2_1/c", "property": "refractive index and optical absorption", "method": {"name": "r²SCAN+U by independent particles, moved to HSE06's gap, without excitons, local fields, phonons or spin–orbit coupling", "program": "dft", "known_error": "We have no test on magnets, and in our tests on 54 other crystals with direct gaps over 1.2 eV, it missed the refractive index measured below the gap by 3% on average."}, "notes": ["In a magnet one shift for all transitions is crude, and those within an ion's own shell, which colour many such crystals, are missing.", "The onsets share the error of HSE06's gap. In our tests on 44 magnetic insulators of 3d metals, HSE06 missed the measured gap, mostly an edge of absorption, by 0.7 eV on average, and was usually too wide.", "The remaining notes are on the crystal's structure and ground state.", "In our tests on oxides of divalent Mn or Ni, the gap in r²SCAN with a U was mostly too narrow, by up to 1.8 eV.", "r²SCAN+U can choose the wrong magnetic order, or give one to a crystal that really has none."], "caution": "The crystal's structure or ground state is in some doubt; see the notes after the results.", "values": {"refractive_index_at_long_wavelengths": 1.65, "electronic_permittivity": 2.72, "refractive_index_at_589_nm": 1.66, "refractive_index_at_589_nm_by_polarisation": {"along b": 1.66, "along c": 1.66, "perpendicular to the bc plane": 1.68}, "birefringence_at_long_wavelengths": 0.017, "birefringence_at_589_nm": 0.018, "abbe_number": 60, "onset_of_direct_absorption_at_1_per_μm_eV": 5.48, "onset_above_band_gap_eV": 0.29, "onset_of_direct_absorption_at_10_per_μm_eV": 5.77, "direct_absorption_at_589_nm_per_μm": 0, "efficiency_of_an_ideal_solar_cell_0.5_μm_thick_by_direct_absorption_percent": 0.0}, "structure": {"cell": {"a": 12.529, "b": 6.59, "c": 10.564, "beta": 103.81}, "sites": [["Na", "4e", 0.1583, 0.0905, 0.5437], ["Na", "4e", 0.3512, 0.5189, 0.8624], ["Ni", "2a", 0, 0, 0], ["Ni", "4e", 0.1331, 0.7395, 0.2821], ["Ni", "4e", 0.3325, 0.5095, 0.3036], ["P", "4e", 0.0851, 0.2359, 0.2739], ["P", "4e", 0.2557, 0.6125, 0.567], ["P", "4e", 0.4177, 0.2029, 0.0907], ["O", "4e", 0.001, 0.2133, 0.1392], ["O", "4e", 0.0062, 0.2298, 0.8662], ["O", "4e", 0.1555, 0.048, 0.3195], ["O", "4e", 0.1596, 0.0809, 0.766], ["O", "4e", 0.167, 0.0453, 0.0471], ["O", "4e", 0.2421, 0.7251, 0.1655], ["O", "4e", 0.2692, 0.7046, 0.4383], ["O", "4e", 0.3558, 0.1275, 0.6395], ["O", "4e", 0.3704, 0.509, 0.6356], ["O", "4e", 0.3908, 0.2013, 0.9421], ["O", "4e", 0.4615, 0.6995, 0.3443]], "relaxed_in": "r²SCAN+U (U = 2.4 eV on Ni)", "starting_structure": "a calculated one from the Materials Project"}, "ground_state": {"method": "r²SCAN+U", "program": "dft", "energy_above_hull_meV_per_atom": 0, "magnetic_order": "ferrimagnetic", "kind_of_order_is_decided_in_this_method": false}, "notes_on_the_results": {"notes": ["Every transition is moved up by 1.26 eV, which makes the least direct gap 5.20 eV, as in HSE06. That is also its band gap, to within 0.02 eV.", "The transition across r²SCAN+U's least direct gap, at Γ, is forbidden or nearly so: its Kane energy 2|p|²/m is under 0.01 eV. The first transition at that point whose mean Kane energy is 1 eV or more lies 1.94 eV higher.", "Some polarisation reaches 1 per μm at 5.42 eV, and at 5.58 eV all of them do, a spread of 0.17 eV. The first polarisation lies at 19° from c and the last along b, 90° apart. In between, the strongest absorption falls back to 1.3 per μm, at 5.48 eV.", "Up to 12 eV, the mean ε₂, smoothed by 0.1 eV, has peaks of 0.83 at 6.5 eV and 0.88 at 7.2 eV.", "The remaining notes are on the crystal's structure and ground state.", "The magnetic order is undecided, since the lowest states are too close to rank with confidence.", "The gap depends on the order: in r²SCAN+U and on the same k-points, another state, with opposed spins and no net moment, has a gap that is 0.10 eV wider."]}, "run_times": {"this_property": ["HSE06 single point with band energies (74 atoms, 9 k-points, bands at 2 k-points, spin-polarised): 4.8 min on 32 vCPUs (Intel Xeon).", "r²SCAN+U single point with independent-particle optics (74 atoms, 48 k-points, 24-point k-mesh for the optics, 534 bands, k·p interpolation between the k-points, spin-polarised): 12 min on 16 vCPUs (Intel Xeon).", "r²SCAN+U single point with independent-particle optics (74 atoms, 48 k-points, 1 k-point for the optics, 167 empty bands, spin-polarised): 14 min on 16 vCPUs (AMD EPYC).", "Together these used 9.4 vCPU-hours."]}}